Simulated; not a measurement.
{"material": "amorphous Sn₀.₆Si₀.₄O₂ on GaN", "family": "amorphous insulators on GaN and silicon carbide", "design": {"channel": "GaN", "host": "Sn", "guest": "Si", "share": 0.4, "nitrogen": 0}, "what": "one periodic stack of amorphous Sn₀.₆Si₀.₄O₂ and GaN(0001), with two interfaces", "formula": "Ga120Sn24H18N120O89Si16", "method": "Quenched from the melt with the learned potential PET-MAD, and partly relaxed in r²SCAN with the channel's inner planes held. The barriers use this stack's line-up, HSE06 edges for the channel, and dielectric-dependent PBE0 edges for the vibrating glass. The channel is two mirrored halves, whose backs are capped with hydrogen and face each other across a gap.", "check_against_measurements": {"summary": "Barriers for holes were compared with 18 photoemission values from three groups, mostly of simple oxides on GaN. A change of insulator within one group's values was 0.63 eV off, against 1.03 eV for predicting no change, but among the metal oxides alone it was hardly better than predicting no change. Barriers for electrons failed the same check (1.6 eV off, no better than no change), and oxynitrides, the interface's own dipole and the other properties are unchecked.", "properties": {"barrier for holes": {"bar": "missed, with an error in a change of 0.63 eV, where 0.5 was allowed and predicting no change gives 1.03", "least_change_taken_as_resolved": "0.65 eV"}}, "failed": {"barrier for electrons": "an error in a change of 1.63 eV, against a bar of 0.50 and 1.60 for predicting no change"}}, "known_limit": "Against 12 measured cases on GaN and SiC, ten of this method's conduction edges were within about 0.8 eV, as often high as low. MgO's was about 3 eV too low, and that of an oxide of Al and Ti 1.5 eV too high. So a change in the barrier for electrons between insulators was no better than predicting none.", "caveats": ["By our own rule, a cell is partly crystallised if its cations' strongest Bragg peak is over half a perfect crystal's. Glassy ones have 0.15 to 0.4 of it, and some lie between.", "The hybrid's gaps of these glasses can miss those of real films by about 2 eV either way. Silica's is 9.9 eV against a measured 8.9 (Afanas'ev and Stesmans, 2000), and MgO's barriers on GaN are 2.3 eV for holes and 0.1 for electrons, against a measured 1.2 and 2.8 (Supardan and colleagues, 2019)."], "quench_ps": 13.8, "partly_crystallised": false, "strongest_bragg_peak_of_the_cations": 0.225, "barriers_ev": {"electrons": -0.548, "holes": 2.177}, "r2scan_gap_at_one_k_point_ev": 1.205, "largest_force_left_ev_angstrom": 0.363, "structure_from_learned_potential": {"lattice_angstrom": [[9.567, 5.524, 0.0], [-9.567, 5.524, 0.0], [0.0, 0.0, 48.479]], "sites_fractional": [["Ga", 0.0053, 0.5039, 0.5763], ["Ga", 0.1705, 0.8357, 0.5784], ["Ga", 0.0083, 0.0056, 0.5808], ["Ga", 0.1638, 0.3327, 0.5779], ["Ga", 0.3446, 0.6729, 0.5808], ["Ga", 0.3354, 0.1668, 0.5775], ["Ga", 0.4987, 0.5009, 0.5788], ["Ga", 0.6754, 0.8406, 0.5791], ["Ga", 0.5013, 0.9993, 0.5775], ["Ga", 0.6697, 0.3382, 0.5785], ["Ga", 0.8426, 0.6699, 0.5812], ["Ga", 0.8387, 0.1773, 0.5814], ["N", 0.1761, 0.6694, 0.5656], ["N", 0.3351, 0.0001, 0.5647], ["N", 0.1713, 0.1706, 0.5651], ["N", 0.3325, 0.5021, 0.5661], ["N", 0.5056, 0.8336, 0.5643], ["N", 0.5028, 0.3361, 0.5653], ["N", 0.6724, 0.6679, 0.5677], ["N", 0.8425, 0.0109, 0.5671], ["N", 0.6693, 0.1703, 0.5663], ["N", 0.8368, 0.5025, 0.5653], ["N", 0.0027, 0.8361, 0.5656], ["N", 0.9997, 0.3366, 0.5641], ["Ga", 0.1691, 0.6674, 0.5254], ["Ga", 0.3333, 0.9995, 0.525], ["Ga", 0.1666, 0.1666, 0.5253], ["Ga", 0.3328, 0.5008, 0.5257], ["Ga", 0.5003, 0.8325, 0.5251], ["Ga", 0.5003, 0.3337, 0.5252], ["Ga", 0.6681, 0.6671, 0.5264], ["Ga", 0.8353, 0.0024, 0.5264], ["Ga", 0.6678, 0.1672, 0.5258], ["Ga", 0.8336, 0.5007, 0.5253], ["Ga", 0.9999, 0.8337, 0.5258], ["Ga", 0.9992, 0.333, 0.5248], ["N", 0.0, 0.5, 0.512], ["N", 0.1667, 0.8333, 0.512], ["N", 0.0, 0.0, 0.512], ["N", 0.1667, 0.3333, 0.512], ["N", 0.3333, 0.6667, 0.512], ["N", 0.3333, 0.1667, 0.512], ["N", 0.5, 0.5, 0.512], ["N", 0.6667, 0.8333, 0.512], ["N", 0.5, 0.0, 0.512], ["N", 0.6667, 0.3333, 0.512], ["N", 0.8333, 0.6667, 0.512], ["N", 0.8333, 0.1667, 0.512], ["Ga", 0.0, 0.5, 0.4716], ["Ga", 0.1667, 0.8333, 0.4716], ["Ga", 0.0, 0.0, 0.4716], ["Ga", 0.1667, 0.3333, 0.4716], ["Ga", 0.3333, 0.6667, 0.4716], ["Ga", 0.3333, 0.1667, 0.4716], ["Ga", 0.5, 0.5, 0.4716], ["Ga", 0.6667, 0.8333, 0.4716], ["Ga", 0.5, 0.0, 0.4716], ["Ga", 0.6667, 0.3333, 0.4716], ["Ga", 0.8333, 0.6667, 0.4716], ["Ga", 0.8333, 0.1667, 0.4716], ["N", 0.1667, 0.6667, 0.4584], ["N", 0.3333, 1.0, 0.4584], ["N", 0.1667, 0.1667, 0.4584], ["N", 0.3333, 0.5, 0.4584], ["N", 0.5, 0.8333, 0.4584], ["N", 0.5, 0.3333, 0.4584], ["N", 0.6667, 0.6667, 0.4584], ["N", 0.8333, 1.0, 0.4584], ["N", 0.6667, 0.1667, 0.4584], ["N", 0.8333, 0.5, 0.4584], ["N", 0.0, 0.8333, 0.4584], ["N", 1.0, 0.3333, 0.4584], ["Ga", 0.1667, 0.6667, 0.418], ["Ga", 0.3333, 1.0, 0.418], ["Ga", 0.1667, 0.1667, 0.418], ["Ga", 0.3333, 0.5, 0.418], ["Ga", 0.5, 0.8333, 0.418], ["Ga", 0.5, 0.3333, 0.418], ["Ga", 0.6667, 0.6667, 0.418], ["Ga", 0.8333, 1.0, 0.418], ["Ga", 0.6667, 0.1667, 0.418], ["Ga", 0.8333, 0.5, 0.418], ["Ga", 0.0, 0.8333, 0.418], ["Ga", 1.0, 0.3333, 0.418], ["N", 0.0, 0.5, 0.4048], ["N", 0.1667, 0.8333, 0.4048], ["N", 0.0, 0.0, 0.4048], ["N", 0.1667, 0.3333, 0.4048], ["N", 0.3333, 0.6667, 0.4048], ["N", 0.3333, 0.1667, 0.4048], ["N", 0.5, 0.5, 0.4048], ["N", 0.6667, 0.8333, 0.4048], ["N", 0.5, 0.0, 0.4048], ["N", 0.6667, 0.3333, 0.4048], ["N", 0.8333, 0.6667, 0.4048], ["N", 0.8333, 0.1667, 0.4048], ["Ga", 0.0, 0.5, 0.3645], ["Ga", 0.1667, 0.8333, 0.3645], ["Ga", 0.0, 0.0, 0.3645], ["Ga", 0.1667, 0.3333, 0.3645], ["Ga", 0.3333, 0.6667, 0.3645], ["Ga", 0.3333, 0.1667, 0.3645], ["Ga", 0.5, 0.5, 0.3645], ["Ga", 0.6667, 0.8333, 0.3645], ["Ga", 0.5, 0.0, 0.3645], ["Ga", 0.6667, 0.3333, 0.3645], ["Ga", 0.8333, 0.6667, 0.3645], ["Ga", 0.8333, 0.1667, 0.3645], ["N", 0.1667, 0.6667, 0.3513], ["N", 0.3333, 1.0, 0.3513], ["N", 0.1667, 0.1667, 0.3513], ["N", 0.3333, 0.5, 0.3513], ["N", 0.5, 0.8333, 0.3513], ["N", 0.5, 0.3333, 0.3513], ["N", 0.6667, 0.6667, 0.3513], ["N", 0.8333, 1.0, 0.3513], ["N", 0.6667, 0.1667, 0.3513], ["N", 0.8333, 0.5, 0.3513], ["N", 0.0, 0.8333, 0.3513], ["N", 1.0, 0.3333, 0.3513], ["H", 0.3333, 1.0, 0.3302], ["H", 0.1667, 0.1667, 0.3302], ["H", 0.3333, 0.5, 0.3302], ["H", 0.5, 0.8333, 0.3302], ["H", 0.6667, 0.6667, 0.3302], ["H", 0.6667, 0.1667, 0.3302], ["H", 0.8333, 0.5, 0.3302], ["H", 0.0, 0.8333, 0.3302], ["H", 1.0, 0.3333, 0.3302], ["Ga", 0.9899, 0.4919, 0.0018], ["Ga", 0.1622, 0.8332, 0.0005], ["Ga", 0.9933, 0.9938, 0.9993], ["Ga", 0.1598, 0.3297, 0.9981], ["Ga", 0.3306, 0.6655, 0.0055], ["Ga", 0.3305, 0.1633, 0.0016], ["Ga", 0.4996, 0.4995, 0.0003], ["Ga", 0.6618, 0.8291, 0.9969], ["Ga", 0.4967, 0.0032, 0.9968], ["Ga", 0.6625, 0.3323, 0.003], ["Ga", 0.8316, 0.6654, 0.9993], ["Ga", 0.8329, 0.1675, 0.9978], ["N", 0.1609, 0.6622, 0.0128], ["N", 0.3326, 0.9973, 0.0138], ["N", 0.161, 0.1633, 0.0123], ["N", 0.329, 0.4971, 0.0126], ["N", 0.497, 0.8351, 0.012], ["N", 0.4966, 0.3325, 0.0153], ["N", 0.6651, 0.6671, 0.0127], ["N", 0.8256, 0.9959, 0.012], ["N", 0.6652, 0.165, 0.0123], ["N", 0.8277, 0.4998, 0.0154], ["N", 0.9956, 0.8299, 0.0139], ["N", 0.9972, 0.3298, 0.0141], ["Ga", 0.1646, 0.6662, 0.0539], ["Ga", 0.3344, 0.9999, 0.0533], ["Ga", 0.1654, 0.1659, 0.0528], ["Ga", 0.3326, 0.4977, 0.0536], ["Ga", 0.5021, 0.8359, 0.053], ["Ga", 0.4999, 0.3334, 0.0543], ["Ga", 0.6673, 0.6673, 0.0527], ["Ga", 0.832, 0.9994, 0.0523], ["Ga", 0.6671, 0.166, 0.0528], ["Ga", 0.8323, 0.5006, 0.0543], ["Ga", 0.9989, 0.8328, 0.0534], ["Ga", 0.9993, 0.3319, 0.0534], ["N", 0.0, 0.5, 0.0668], ["N", 0.1667, 0.8333, 0.0668], ["N", 0.0, 0.0, 0.0668], ["N", 0.1667, 0.3333, 0.0668], ["N", 0.3333, 0.6667, 0.0668], ["N", 0.3333, 0.1667, 0.0668], ["N", 0.5, 0.5, 0.0668], ["N", 0.6667, 0.8333, 0.0668], ["N", 0.5, 0.0, 0.0668], ["N", 0.6667, 0.3333, 0.0668], ["N", 0.8333, 0.6667, 0.0668], ["N", 0.8333, 0.1667, 0.0668], ["Ga", 0.0, 0.5, 0.1071], ["Ga", 0.1667, 0.8333, 0.1071], ["Ga", 0.0, 0.0, 0.1071], ["Ga", 0.1667, 0.3333, 0.1071], ["Ga", 0.3333, 0.6667, 0.1071], ["Ga", 0.3333, 0.1667, 0.1071], ["Ga", 0.5, 0.5, 0.1071], ["Ga", 0.6667, 0.8333, 0.1071], ["Ga", 0.5, 0.0, 0.1071], ["Ga", 0.6667, 0.3333, 0.1071], ["Ga", 0.8333, 0.6667, 0.1071], ["Ga", 0.8333, 0.1667, 0.1071], ["N", 0.1667, 0.6667, 0.1204], ["N", 0.3333, 1.0, 0.1204], ["N", 0.1667, 0.1667, 0.1204], ["N", 0.3333, 0.5, 0.1204], ["N", 0.5, 0.8333, 0.1204], ["N", 0.5, 0.3333, 0.1204], ["N", 0.6667, 0.6667, 0.1204], ["N", 0.8333, 1.0, 0.1204], ["N", 0.6667, 0.1667, 0.1204], ["N", 0.8333, 0.5, 0.1204], ["N", 0.0, 0.8333, 0.1204], ["N", 1.0, 0.3333, 0.1204], ["Ga", 0.1667, 0.6667, 0.1607], ["Ga", 0.3333, 1.0, 0.1607], ["Ga", 0.1667, 0.1667, 0.1607], ["Ga", 0.3333, 0.5, 0.1607], ["Ga", 0.5, 0.8333, 0.1607], ["Ga", 0.5, 0.3333, 0.1607], ["Ga", 0.6667, 0.6667, 0.1607], ["Ga", 0.8333, 1.0, 0.1607], ["Ga", 0.6667, 0.1667, 0.1607], ["Ga", 0.8333, 0.5, 0.1607], ["Ga", 0.0, 0.8333, 0.1607], ["Ga", 1.0, 0.3333, 0.1607], ["N", 0.0, 0.5, 0.1739], ["N", 0.1667, 0.8333, 0.1739], ["N", 0.0, 0.0, 0.1739], ["N", 0.1667, 0.3333, 0.1739], ["N", 0.3333, 0.6667, 0.1739], ["N", 0.3333, 0.1667, 0.1739], ["N", 0.5, 0.5, 0.1739], ["N", 0.6667, 0.8333, 0.1739], ["N", 0.5, 0.0, 0.1739], ["N", 0.6667, 0.3333, 0.1739], ["N", 0.8333, 0.6667, 0.1739], ["N", 0.8333, 0.1667, 0.1739], ["Ga", 0.0, 0.5, 0.2143], ["Ga", 0.1667, 0.8333, 0.2143], ["Ga", 0.0, 0.0, 0.2143], ["Ga", 0.1667, 0.3333, 0.2143], ["Ga", 0.3333, 0.6667, 0.2143], ["Ga", 0.3333, 0.1667, 0.2143], ["Ga", 0.5, 0.5, 0.2143], ["Ga", 0.6667, 0.8333, 0.2143], ["Ga", 0.5, 0.0, 0.2143], ["Ga", 0.6667, 0.3333, 0.2143], ["Ga", 0.8333, 0.6667, 0.2143], ["Ga", 0.8333, 0.1667, 0.2143], ["N", 0.1667, 0.6667, 0.2275], ["N", 0.3333, 1.0, 0.2275], ["N", 0.1667, 0.1667, 0.2275], ["N", 0.3333, 0.5, 0.2275], ["N", 0.5, 0.8333, 0.2275], ["N", 0.5, 0.3333, 0.2275], ["N", 0.6667, 0.6667, 0.2275], ["N", 0.8333, 1.0, 0.2275], ["N", 0.6667, 0.1667, 0.2275], ["N", 0.8333, 0.5, 0.2275], ["N", 0.0, 0.8333, 0.2275], ["N", 1.0, 0.3333, 0.2275], ["H", 0.3333, 1.0, 0.2485], ["H", 0.1667, 0.1667, 0.2485], ["H", 0.3333, 0.5, 0.2485], ["H", 0.5, 0.8333, 0.2485], ["H", 0.6667, 0.6667, 0.2485], ["H", 0.6667, 0.1667, 0.2485], ["H", 0.8333, 0.5, 0.2485], ["H", 0.0, 0.8333, 0.2485], ["H", 1.0, 0.3333, 0.2485], ["Sn", 0.676, 0.0666, 0.8255], ["O", 0.3313, 0.4461, 0.7721], ["O", 0.9132, 0.857, 0.8466], ["Sn", 0.0781, 0.9357, 0.8701], ["O", 0.7503, 0.2682, 0.809], ["O", 0.2079, 0.2934, 0.8113], ["O", 0.5022, 0.5055, 0.7306], ["O", 0.0447, 0.6727, 0.6623], ["O", 0.4198, 0.4493, 0.8675], ["Sn", 0.5422, 0.7029, 0.8103], ["O", 0.5643, 0.8957, 0.9181], ["O", 0.1262, 0.7978, 0.8826], ["Sn", 0.6591, 0.408, 0.8071], ["Sn", 0.907, 0.3946, 0.8441], ["Sn", 0.4806, 0.3121, 0.639], ["Sn", 0.1872, 0.4696, 0.8037], ["O", 0.1393, 0.0422, 0.7988], ["O", 0.8552, 0.2539, 0.6178], ["O", 0.5371, 0.7023, 0.7702], ["Si", 0.9453, 0.9664, 0.9316], ["Si", 0.308, 0.6443, 0.7013], ["O", 0.651, 0.3572, 0.9629], ["Sn", 0.6224, 0.4876, 0.7014], ["O", 0.5354, 0.8876, 0.8053], ["O", 0.1324, 0.124, 0.8605], ["O", 0.109, 0.626, 0.9258], ["O", 0.2929, 0.9706, 0.6586], ["O", 0.3568, 0.5924, 0.8285], ["O", 0.5, 0.9701, 0.6139], ["O", 0.8326, 0.4673, 0.9197], ["O", 0.468, 0.27, 0.802], ["O", 0.5726, 0.2825, 0.8663], ["O", 0.4474, 0.4527, 0.6154], ["Si", 0.4864, 0.3286, 0.953], ["O", 0.3719, 0.182, 0.9654], ["O", 0.1842, 0.4832, 0.6486], ["O", 0.5312, 0.0296, 0.8539], ["O", 0.5272, 0.025, 0.96], ["O", 0.098, 0.2998, 0.6133], ["Sn", 0.8618, 0.3369, 0.7667], ["O", 0.29, 0.9305, 0.7816], ["O", 0.4776, 0.3102, 0.9206], ["O", 0.4053, 0.6922, 0.619], ["O", 0.6059, 0.7746, 0.9615], ["O", 0.9594, 0.9434, 0.9635], ["O", 0.5332, 0.1743, 0.7472], ["O", 0.7778, 0.6386, 0.7225], ["Si", 0.6114, 0.1645, 0.8749], ["O", 0.7719, 0.2152, 0.8627], ["Sn", 0.3873, 0.8251, 0.7726], ["Si", 0.4103, 0.1701, 0.727], ["O", 0.5534, 0.4912, 0.6633], ["Si", 0.5113, 0.0023, 0.9273], ["O", 0.3568, 0.9528, 0.9155], ["O", 0.5115, 0.9239, 0.7433], ["O", 0.1511, 0.8504, 0.8299], ["O", 0.0283, 0.997, 0.6174], ["O", 0.18, 0.8564, 0.9646], ["Sn", 0.0327, 0.1415, 0.8283], ["O", 0.6619, 0.3641, 0.617], ["O", 0.7299, 0.5977, 0.8857], ["O", 0.6749, 0.8639, 0.6161], ["Sn", 0.1603, 0.8624, 0.6898], ["Sn", 0.9765, 0.5173, 0.6928], ["O", 0.8568, 0.1668, 0.9609], ["O", 0.005, 0.5174, 0.8771], ["Si", 0.4338, 0.5688, 0.7497], ["O", 0.1615, 0.7998, 0.6153], ["O", 0.7883, 0.8662, 0.92], ["O", 0.8308, 0.0308, 0.8191], ["Si", 0.5339, 0.8564, 0.6276], ["Sn", 0.1711, 0.7017, 0.8528], ["Si", 0.8135, 0.4831, 0.9525], ["Sn", 0.5535, 0.422, 0.8887], ["O", 0.1479, 0.5201, 0.7025], ["O", 0.8306, 0.63, 0.9621], ["O", 0.5298, 0.6534, 0.91], ["O", 0.2378, 0.6453, 0.7823], ["O", 0.0073, 0.7731, 0.7798], ["O", 0.2964, 0.274, 0.6566], ["O", 0.3209, 0.7151, 0.8759], ["Sn", 0.7514, 0.3043, 0.6471], ["O", 0.9951, 0.3517, 0.9181], ["O", 0.3144, 0.7927, 0.6936], ["O", 0.4121, 0.6163, 0.6826], ["O", 0.072, 0.558, 0.8241], ["O", 0.9224, 0.447, 0.9671], ["O", 0.5499, 0.8933, 0.6599], ["Sn", 0.9141, 0.6429, 0.7483], ["O", 0.4896, 0.2862, 0.7039], ["O", 0.7526, 0.1468, 0.7537], ["O", 0.0214, 0.5174, 0.6166], ["O", 0.7988, 0.503, 0.8374], ["Si", 0.0388, 0.3815, 0.6323], ["O", 0.1357, 0.3326, 0.9613], ["Sn", 0.2996, 0.2433, 0.7825], ["O", 0.7963, 0.4777, 0.7762], ["Si", 0.9972, 0.2489, 0.9422], ["O", 0.0488, 0.923, 0.9133], ["O", 0.7752, 0.4445, 0.6801], ["O", 0.362, 0.6463, 0.7333], ["Si", 0.6089, 0.0871, 0.7361], ["O", 0.0034, 0.1278, 0.9237], ["O", 0.0552, 0.7119, 0.7171], ["Si", 0.0277, 0.6694, 0.6285], ["Sn", 0.1766, 0.0674, 0.6444], ["O", 0.3424, 0.1496, 0.6151], ["O", 0.0356, 0.3209, 0.8379], ["O", 0.8835, 0.6536, 0.6175], ["Si", 0.9876, 0.4892, 0.9109], ["O", 0.6186, 0.7504, 0.8494], ["O", 0.6496, 0.5924, 0.8127], ["O", 0.5542, 0.1871, 0.6571], ["O", 0.6075, 0.1403, 0.9076], ["Si", 0.1443, 0.8933, 0.7966], ["Sn", 0.3704, 0.5063, 0.6486], ["Sn", 0.4407, 0.6345, 0.873], ["O", 0.2935, 0.1814, 0.7451], ["Si", 0.6231, 0.7957, 0.9285], ["O", 0.0254, 0.3409, 0.7807], ["Sn", 0.4678, 0.9953, 0.6778], ["Sn", 0.7582, 0.6693, 0.8485], ["O", 0.907, 0.4607, 0.7333], ["Sn", 0.1651, 0.8248, 0.9259], ["O", 0.3367, 0.0188, 0.7114], ["O", 0.941, 0.3584, 0.6622], ["O", 0.631, 0.0985, 0.7033], ["O", 0.065, 0.9633, 0.6776], ["O", 0.4832, 0.4639, 0.9637]]}, "structure_after_r2scan": {"lattice_angstrom": [[9.567, 5.524, 0.0], [-9.567, 5.524, 0.0], [0.0, 0.0, 48.479]], "sites_fractional": [["Ga", 0.0036, 0.5025, 0.5759], ["Ga", 0.1686, 0.8342, 0.5778], ["Ga", 0.0065, 0.004, 0.5806], ["Ga", 0.1622, 0.3314, 0.5777], ["Ga", 0.3422, 0.6707, 0.5801], ["Ga", 0.3336, 0.1654, 0.5771], ["Ga", 0.4964, 0.4998, 0.5786], ["Ga", 0.6735, 0.8389, 0.5791], ["Ga", 0.4999, 0.9979, 0.5775], ["Ga", 0.668, 0.3377, 0.578], ["Ga", 0.8404, 0.6686, 0.5808], ["Ga", 0.8365, 0.176, 0.5808], ["N", 0.1742, 0.668, 0.5654], ["N", 0.3342, 0.9992, 0.5647], ["N", 0.1695, 0.1694, 0.5651], ["N", 0.331, 0.5008, 0.5659], ["N", 0.504, 0.8325, 0.5643], ["N", 0.501, 0.3354, 0.5653], ["N", 0.6703, 0.6665, 0.5677], ["N", 0.8404, 0.0092, 0.5672], ["N", 0.6674, 0.1694, 0.5663], ["N", 0.8355, 0.5016, 0.5652], ["N", 0.0009, 0.8352, 0.5655], ["N", 0.9983, 0.3354, 0.564], ["Ga", 0.1689, 0.6673, 0.5252], ["Ga", 0.3333, 0.9995, 0.5249], ["Ga", 0.1663, 0.1665, 0.5252], ["Ga", 0.3326, 0.5006, 0.5255], ["Ga", 0.5001, 0.8325, 0.525], ["Ga", 0.5001, 0.3337, 0.5251], ["Ga", 0.6678, 0.6669, 0.5262], ["Ga", 0.835, 0.0021, 0.5263], ["Ga", 0.6674, 0.1671, 0.5257], ["Ga", 0.8334, 0.5007, 0.5251], ["Ga", 0.9997, 0.8337, 0.5256], ["Ga", 0.9992, 0.3329, 0.5246], ["N", 0.0, 0.5, 0.512], ["N", 0.1667, 0.8333, 0.512], ["N", 0.0, 0.0, 0.512], ["N", 0.1667, 0.3333, 0.512], ["N", 0.3333, 0.6667, 0.512], ["N", 0.3333, 0.1667, 0.512], ["N", 0.5, 0.5, 0.512], ["N", 0.6667, 0.8333, 0.512], ["N", 0.5, 0.0, 0.512], ["N", 0.6667, 0.3333, 0.512], ["N", 0.8333, 0.6667, 0.512], ["N", 0.8333, 0.1667, 0.512], ["Ga", 0.0, 0.5, 0.4716], ["Ga", 0.1667, 0.8333, 0.4716], ["Ga", 0.0, 0.0, 0.4716], ["Ga", 0.1667, 0.3333, 0.4716], ["Ga", 0.3333, 0.6667, 0.4716], ["Ga", 0.3333, 0.1667, 0.4716], ["Ga", 0.5, 0.5, 0.4716], ["Ga", 0.6667, 0.8333, 0.4716], ["Ga", 0.5, 0.0, 0.4716], ["Ga", 0.6667, 0.3333, 0.4716], ["Ga", 0.8333, 0.6667, 0.4716], ["Ga", 0.8333, 0.1667, 0.4716], ["N", 0.1667, 0.6667, 0.4584], ["N", 0.3333, 1.0, 0.4584], ["N", 0.1667, 0.1667, 0.4584], ["N", 0.3333, 0.5, 0.4584], ["N", 0.5, 0.8333, 0.4584], ["N", 0.5, 0.3333, 0.4584], ["N", 0.6667, 0.6667, 0.4584], ["N", 0.8333, 1.0, 0.4584], ["N", 0.6667, 0.1667, 0.4584], ["N", 0.8333, 0.5, 0.4584], ["N", 0.0, 0.8333, 0.4584], ["N", 1.0, 0.3333, 0.4584], ["Ga", 0.1667, 0.6667, 0.418], ["Ga", 0.3333, 1.0, 0.418], ["Ga", 0.1667, 0.1667, 0.418], ["Ga", 0.3333, 0.5, 0.418], ["Ga", 0.5, 0.8333, 0.418], ["Ga", 0.5, 0.3333, 0.418], ["Ga", 0.6667, 0.6667, 0.418], ["Ga", 0.8333, 1.0, 0.418], ["Ga", 0.6667, 0.1667, 0.418], ["Ga", 0.8333, 0.5, 0.418], ["Ga", 0.0, 0.8333, 0.418], ["Ga", 1.0, 0.3333, 0.418], ["N", 0.0, 0.5, 0.4048], ["N", 0.1667, 0.8333, 0.4048], ["N", 0.0, 0.0, 0.4048], ["N", 0.1667, 0.3333, 0.4048], ["N", 0.3333, 0.6667, 0.4048], ["N", 0.3333, 0.1667, 0.4048], ["N", 0.5, 0.5, 0.4048], ["N", 0.6667, 0.8333, 0.4048], ["N", 0.5, 0.0, 0.4048], ["N", 0.6667, 0.3333, 0.4048], ["N", 0.8333, 0.6667, 0.4048], ["N", 0.8333, 0.1667, 0.4048], ["Ga", 0.0, 0.5, 0.3645], ["Ga", 0.1667, 0.8333, 0.3645], ["Ga", 0.0, 0.0, 0.3645], ["Ga", 0.1667, 0.3333, 0.3645], ["Ga", 0.3333, 0.6667, 0.3645], ["Ga", 0.3333, 0.1667, 0.3645], ["Ga", 0.5, 0.5, 0.3645], ["Ga", 0.6667, 0.8333, 0.3645], ["Ga", 0.5, 0.0, 0.3645], ["Ga", 0.6667, 0.3333, 0.3645], ["Ga", 0.8333, 0.6667, 0.3645], ["Ga", 0.8333, 0.1667, 0.3645], ["N", 0.1667, 0.6667, 0.3513], ["N", 0.3333, 1.0, 0.3513], ["N", 0.1667, 0.1667, 0.3513], ["N", 0.3333, 0.5, 0.3513], ["N", 0.5, 0.8333, 0.3513], ["N", 0.5, 0.3333, 0.3513], ["N", 0.6667, 0.6667, 0.3513], ["N", 0.8333, 1.0, 0.3513], ["N", 0.6667, 0.1667, 0.3513], ["N", 0.8333, 0.5, 0.3513], ["N", 0.0, 0.8333, 0.3513], ["N", 1.0, 0.3333, 0.3513], ["H", 0.3333, 1.0, 0.3302], ["H", 0.1667, 0.1667, 0.3302], ["H", 0.3333, 0.5, 0.3302], ["H", 0.5, 0.8333, 0.3302], ["H", 0.6667, 0.6667, 0.3302], ["H", 0.6667, 0.1667, 0.3302], ["H", 0.8333, 0.5, 0.3302], ["H", 0.0, 0.8333, 0.3302], ["H", 1.0, 0.3333, 0.3302], ["Ga", 0.9925, 0.4934, 0.0019], ["Ga", 0.1641, 0.8345, 0.9999], ["Ga", 0.9942, 0.995, 0.9999], ["Ga", 0.1607, 0.331, 0.9981], ["Ga", 0.3314, 0.6661, 0.0056], ["Ga", 0.3327, 0.1655, 0.9999], ["Ga", 0.5, 0.5003, 0.0007], ["Ga", 0.6619, 0.8282, 0.9974], ["Ga", 0.4985, 0.0025, 0.9974], ["Ga", 0.6625, 0.332, 0.0038], ["Ga", 0.8322, 0.667, 0.9998], ["Ga", 0.8337, 0.1669, 0.9982], ["N", 0.1623, 0.6637, 0.0128], ["N", 0.3337, 0.9996, 0.013], ["N", 0.1635, 0.1648, 0.0118], ["N", 0.3296, 0.4975, 0.0127], ["N", 0.4983, 0.8351, 0.0122], ["N", 0.4966, 0.3323, 0.015], ["N", 0.666, 0.6671, 0.0131], ["N", 0.8263, 0.996, 0.0122], ["N", 0.6664, 0.1655, 0.0124], ["N", 0.8291, 0.5001, 0.015], ["N", 0.9978, 0.8309, 0.0137], ["N", 0.9979, 0.3305, 0.014], ["Ga", 0.1647, 0.6665, 0.054], ["Ga", 0.3342, 0.0005, 0.053], ["Ga", 0.1662, 0.1663, 0.0527], ["Ga", 0.3324, 0.4978, 0.0538], ["Ga", 0.502, 0.8358, 0.0534], ["Ga", 0.4992, 0.3329, 0.0543], ["Ga", 0.6674, 0.6673, 0.0532], ["Ga", 0.8321, 0.9994, 0.0526], ["Ga", 0.6672, 0.166, 0.0531], ["Ga", 0.8326, 0.5007, 0.0544], ["Ga", 0.9994, 0.8329, 0.0535], ["Ga", 0.9995, 0.3321, 0.0536], ["N", 0.0, 0.5, 0.0668], ["N", 0.1667, 0.8333, 0.0668], ["N", 0.0, 0.0, 0.0668], ["N", 0.1667, 0.3333, 0.0668], ["N", 0.3333, 0.6667, 0.0668], ["N", 0.3333, 0.1667, 0.0668], ["N", 0.5, 0.5, 0.0668], ["N", 0.6667, 0.8333, 0.0668], ["N", 0.5, 0.0, 0.0668], ["N", 0.6667, 0.3333, 0.0668], ["N", 0.8333, 0.6667, 0.0668], ["N", 0.8333, 0.1667, 0.0668], ["Ga", 0.0, 0.5, 0.1071], ["Ga", 0.1667, 0.8333, 0.1071], ["Ga", 0.0, 0.0, 0.1071], ["Ga", 0.1667, 0.3333, 0.1071], ["Ga", 0.3333, 0.6667, 0.1071], ["Ga", 0.3333, 0.1667, 0.1071], ["Ga", 0.5, 0.5, 0.1071], ["Ga", 0.6667, 0.8333, 0.1071], ["Ga", 0.5, 0.0, 0.1071], ["Ga", 0.6667, 0.3333, 0.1071], ["Ga", 0.8333, 0.6667, 0.1071], ["Ga", 0.8333, 0.1667, 0.1071], ["N", 0.1667, 0.6667, 0.1204], ["N", 0.3333, 1.0, 0.1204], ["N", 0.1667, 0.1667, 0.1204], ["N", 0.3333, 0.5, 0.1204], ["N", 0.5, 0.8333, 0.1204], ["N", 0.5, 0.3333, 0.1204], ["N", 0.6667, 0.6667, 0.1204], ["N", 0.8333, 1.0, 0.1204], ["N", 0.6667, 0.1667, 0.1204], ["N", 0.8333, 0.5, 0.1204], ["N", 0.0, 0.8333, 0.1204], ["N", 1.0, 0.3333, 0.1204], ["Ga", 0.1667, 0.6667, 0.1607], ["Ga", 0.3333, 1.0, 0.1607], ["Ga", 0.1667, 0.1667, 0.1607], ["Ga", 0.3333, 0.5, 0.1607], ["Ga", 0.5, 0.8333, 0.1607], ["Ga", 0.5, 0.3333, 0.1607], ["Ga", 0.6667, 0.6667, 0.1607], ["Ga", 0.8333, 1.0, 0.1607], ["Ga", 0.6667, 0.1667, 0.1607], ["Ga", 0.8333, 0.5, 0.1607], ["Ga", 0.0, 0.8333, 0.1607], ["Ga", 1.0, 0.3333, 0.1607], ["N", 0.0, 0.5, 0.1739], ["N", 0.1667, 0.8333, 0.1739], ["N", 0.0, 0.0, 0.1739], ["N", 0.1667, 0.3333, 0.1739], ["N", 0.3333, 0.6667, 0.1739], ["N", 0.3333, 0.1667, 0.1739], ["N", 0.5, 0.5, 0.1739], ["N", 0.6667, 0.8333, 0.1739], ["N", 0.5, 0.0, 0.1739], ["N", 0.6667, 0.3333, 0.1739], ["N", 0.8333, 0.6667, 0.1739], ["N", 0.8333, 0.1667, 0.1739], ["Ga", 0.0, 0.5, 0.2143], ["Ga", 0.1667, 0.8333, 0.2143], ["Ga", 0.0, 0.0, 0.2143], ["Ga", 0.1667, 0.3333, 0.2143], ["Ga", 0.3333, 0.6667, 0.2143], ["Ga", 0.3333, 0.1667, 0.2143], ["Ga", 0.5, 0.5, 0.2143], ["Ga", 0.6667, 0.8333, 0.2143], ["Ga", 0.5, 0.0, 0.2143], ["Ga", 0.6667, 0.3333, 0.2143], ["Ga", 0.8333, 0.6667, 0.2143], ["Ga", 0.8333, 0.1667, 0.2143], ["N", 0.1667, 0.6667, 0.2275], ["N", 0.3333, 1.0, 0.2275], ["N", 0.1667, 0.1667, 0.2275], ["N", 0.3333, 0.5, 0.2275], ["N", 0.5, 0.8333, 0.2275], ["N", 0.5, 0.3333, 0.2275], ["N", 0.6667, 0.6667, 0.2275], ["N", 0.8333, 1.0, 0.2275], ["N", 0.6667, 0.1667, 0.2275], ["N", 0.8333, 0.5, 0.2275], ["N", 0.0, 0.8333, 0.2275], ["N", 1.0, 0.3333, 0.2275], ["H", 0.3333, 1.0, 0.2485], ["H", 0.1667, 0.1667, 0.2485], ["H", 0.3333, 0.5, 0.2485], ["H", 0.5, 0.8333, 0.2485], ["H", 0.6667, 0.6667, 0.2485], ["H", 0.6667, 0.1667, 0.2485], ["H", 0.8333, 0.5, 0.2485], ["H", 0.0, 0.8333, 0.2485], ["H", 1.0, 0.3333, 0.2485], ["Sn", 0.6661, 0.0572, 0.8243], ["O", 0.3297, 0.4314, 0.7738], ["O", 0.9095, 0.8463, 0.8401], ["Sn", 0.0344, 0.9007, 0.8717], ["O", 0.7487, 0.2621, 0.8086], ["O", 0.1656, 0.2488, 0.8065], ["O", 0.479, 0.4919, 0.7277], ["O", 0.0439, 0.6708, 0.6615], ["O", 0.5414, 0.4993, 0.8646], ["Sn", 0.505, 0.6807, 0.8092], ["O", 0.5436, 0.8733, 0.919], ["O", 0.1445, 0.8116, 0.8798], ["Sn", 0.6492, 0.4099, 0.8057], ["Sn", 0.8959, 0.3869, 0.8428], ["Sn", 0.4767, 0.3127, 0.6384], ["Sn", 0.1795, 0.4457, 0.8064], ["O", 0.1582, 0.0177, 0.7934], ["O", 0.853, 0.252, 0.6176], ["O", 0.533, 0.69, 0.7684], ["Si", 0.9445, 0.9688, 0.9324], ["Si", 0.2944, 0.6349, 0.7021], ["O", 0.6552, 0.3593, 0.9635], ["Sn", 0.6157, 0.4859, 0.7007], ["O", 0.5376, 0.8879, 0.8022], ["O", 0.1057, 0.0962, 0.8625], ["O", 0.105, 0.6297, 0.923], ["O", 0.2894, 0.9628, 0.6575], ["O", 0.3534, 0.5246, 0.8334], ["O", 0.4999, 0.9687, 0.6141], ["O", 0.8258, 0.4691, 0.9199], ["O", 0.4613, 0.2603, 0.803], ["O", 0.6353, 0.3073, 0.8713], ["O", 0.4425, 0.4526, 0.6154], ["Si", 0.4947, 0.3388, 0.9521], ["O", 0.3748, 0.1908, 0.9631], ["O", 0.1775, 0.4819, 0.6499], ["O", 0.5348, 0.0378, 0.8545], ["O", 0.5296, 0.0215, 0.9605], ["O", 0.1016, 0.3065, 0.6134], ["Sn", 0.8552, 0.3337, 0.7655], ["O", 0.2765, 0.8813, 0.7717], ["O", 0.5085, 0.346, 0.9192], ["O", 0.3985, 0.6877, 0.6191], ["O", 0.6102, 0.7714, 0.9618], ["O", 0.9635, 0.9467, 0.9639], ["O", 0.5345, 0.1554, 0.747], ["O", 0.7575, 0.6354, 0.724], ["Si", 0.6344, 0.1625, 0.8764], ["O", 0.7863, 0.1978, 0.862], ["Sn", 0.4005, 0.8046, 0.7669], ["Si", 0.4184, 0.1644, 0.7267], ["O", 0.547, 0.4908, 0.6631], ["Si", 0.513, 0.9966, 0.928], ["O", 0.3638, 0.9632, 0.9154], ["O", 0.5321, 0.9148, 0.739], ["O", 0.172, 0.8339, 0.8241], ["O", 0.0259, 0.0003, 0.6175], ["O", 0.183, 0.8446, 0.9635], ["Sn", 0.0107, 0.1238, 0.8315], ["O", 0.6585, 0.3636, 0.6167], ["O", 0.8081, 0.6564, 0.8833], ["O", 0.6685, 0.8567, 0.6162], ["Sn", 0.1579, 0.8576, 0.6889], ["Sn", 0.969, 0.5134, 0.6915], ["O", 0.858, 0.1693, 0.961], ["O", 0.9894, 0.5093, 0.8763], ["Si", 0.4216, 0.5513, 0.7501], ["O", 0.1565, 0.7995, 0.6147], ["O", 0.7875, 0.8753, 0.9202], ["O", 0.8223, 0.0259, 0.8169], ["Si", 0.5286, 0.851, 0.6276], ["Sn", 0.1776, 0.7006, 0.8506], ["Si", 0.8161, 0.4865, 0.954], ["Sn", 0.6526, 0.4647, 0.8938], ["O", 0.135, 0.5115, 0.7038], ["O", 0.8296, 0.6326, 0.9621], ["O", 0.544, 0.649, 0.9091], ["O", 0.3082, 0.6554, 0.7958], ["O", 0.0009, 0.7485, 0.7785], ["O", 0.2929, 0.2709, 0.6569], ["O", 0.3183, 0.6898, 0.8734], ["Sn", 0.7463, 0.3022, 0.6464], ["O", 0.9896, 0.3521, 0.9183], ["O", 0.3058, 0.7849, 0.6948], ["O", 0.3996, 0.6062, 0.6843], ["O", 0.0701, 0.5462, 0.8241], ["O", 0.9322, 0.4565, 0.9661], ["O", 0.5392, 0.8825, 0.6601], ["Sn", 0.9005, 0.6335, 0.7465], ["O", 0.5062, 0.2842, 0.7049], ["O", 0.7647, 0.1467, 0.751], ["O", 0.0184, 0.5163, 0.6163], ["O", 0.7931, 0.5027, 0.8349], ["Si", 0.0349, 0.381, 0.6322], ["O", 0.1367, 0.3369, 0.9611], ["Sn", 0.2906, 0.2179, 0.7823], ["O", 0.7755, 0.4634, 0.7737], ["Si", 0.9977, 0.2514, 0.9424], ["O", 0.0391, 0.9125, 0.914], ["O", 0.7707, 0.4481, 0.6783], ["O", 0.3405, 0.6337, 0.7361], ["Si", 0.6192, 0.0807, 0.7337], ["O", 0.0071, 0.1307, 0.9241], ["O", 0.0385, 0.7063, 0.7151], ["Si", 0.0239, 0.668, 0.6279], ["Sn", 0.1749, 0.0654, 0.6441], ["O", 0.3398, 0.1496, 0.6148], ["O", 0.0318, 0.3135, 0.8375], ["O", 0.8793, 0.6522, 0.6172], ["Si", 0.9845, 0.489, 0.9098], ["O", 0.607, 0.757, 0.8465], ["O", 0.6389, 0.5918, 0.809], ["O", 0.549, 0.1843, 0.6561], ["O", 0.6244, 0.1291, 0.9088], ["Si", 0.1515, 0.8671, 0.7916], ["Sn", 0.3634, 0.5053, 0.6487], ["Sn", 0.4489, 0.6174, 0.8722], ["O", 0.3051, 0.1835, 0.744], ["Si", 0.6213, 0.79, 0.929], ["O", 0.0393, 0.3834, 0.7769], ["Sn", 0.4651, 0.9932, 0.6769], ["Sn", 0.7365, 0.6637, 0.8456], ["O", 0.8919, 0.4529, 0.7314], ["Sn", 0.1721, 0.8307, 0.9245], ["O", 0.3397, 0.0175, 0.7097], ["O", 0.9345, 0.3552, 0.662], ["O", 0.6352, 0.1006, 0.7009], ["O", 0.066, 0.9625, 0.6775], ["O", 0.4894, 0.4707, 0.964]]}, "definitions": "The barrier for holes is the channel's valence edge less the insulator's, and that for electrons is the insulator's conduction edge less the channel's. By our own rule, the glass's valence edge passes over one filled level for every 20 anions, which in oxides usually puts it 0.2 to 0.7 eV under the highest, and with nitrogen can put it further. Its conduction edge passes over up to as many empty levels that are spread over fewer than ten atoms.", "run_times": ["r²SCAN and HSE06 on the channel's crystal (4 atoms): 11 s on 16 vCPUs (Intel Xeon).", "melt, quench and vibrations of the glass with PET-MAD, 6 runs (111 atoms): 2,092 to 2,720 s each on 4 vCPUs (AMD EPYC).", "r²SCAN relaxation of the glass in the DFT code, 6 runs (111 atoms): 182 to 500 s each on 16 vCPUs (AMD EPYC, Intel Xeon).", "levels of the glass in the DFT code, once with HSE06 and twice with dielectric-dependent PBE0, 6 runs (111 atoms): 338 to 710 s each on 16 vCPUs (AMD EPYC, Intel Xeon).", "melt and quench of the insulator on the channel with PET-MAD, 10 runs (297 atoms): 666 to 2,923 s each on 16 vCPUs (AMD EPYC, Intel Xeon).", "r²SCAN relaxation of the stack in the DFT code, 10 runs (387 atoms): 395 to 970 s each on 16 vCPUs (AMD EPYC, Intel Xeon)."]}